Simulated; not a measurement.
{"step": "CH3CH2C(C)(O)CHCHC* → CH3CH2C(O)CHCHC* + C*", "face": "Rh(211)", "about": "Part of a network of reactions for the thermal atomic layer deposition of Rh on itself. The slab was cut from the crystal at rev-vdW-DF2's lattice (a = 3.811 Å), and is 8.4 Å thick, with its lowest 50% of atoms held. It has (111) terraces three atoms wide, between (100) steps. In rev-vdW-DF2's tests of this slab with Cl, CO and an adatom, a finer k-mesh than the energies' moved an energy of adsorption by up to 0.02 eV (1.3%), a wider cell (where the site was the same) by 0.006 eV (0.4%), and more held layers by 0.03 eV (1.7%), where the percentages are of those energies' mean size. The clean slab has no moment in rev-vdW-DF2, but r²SCAN+rVV10 has a magnetic state that is 2 meV an atom lower, which isn't used.", "method": "Plane-wave PAW DFT in our DFT code. rev-vdW-DF2 made the structures and vibrations, from starts that learned potentials proposed, and r²SCAN+rVV10, optB88-vdW and RPBE are single points on those structures. optB88-vdW is close kin to rev-vdW-DF2, so their agreement shows little, and RPBE has no dispersion, so it binds large fragments too weakly. A star marks what is adsorbed. Each fragment is alone in its cell on a clean face, where a film that grows is crowded and rough. Energies are electronic, with no zero-point energy unless they say so. The slab is Rh72, with its lowest 36 atoms held, in a cell of 1.07 nm² by 27.5 Å, with a dipole correction. Its k-mesh is 2×2 shifted for structures and 3×3 for energies, which are extrapolated from a Gaussian smearing of 0.2 eV. Each energy had a search for lower electronic states. rev-vdW-DF2's also tested for a magnet, and the other methods have spin only where it found one. Wavenumbers are with the slab held still, so by the reduced mass the stretch of a bond to one of its atoms is too low, by up to about half where that atom is much the lighter. Reactants and products are each at their lowest found, and apart, from runs that aren't among those timed here. Atoms count as bonded within 1.22 times the sum of their covalent radii plus 0.1 Å, and hollows of different stacking aren't told apart.", "search": "The learned potential PET-MAD began 18 scans and 40 guesses with the bonds half made, and refined the lowest, which it also tried at 24 other places. Another learned potential climbed from 32 copies of the lowest tops. DFT tried 3 of the lowest paths, and a lower one may exist. Moves between sites and conformers are taken to be faster than the step. One calculator jumped between all these structures, which is the likely cause of any warning on its trajectory's energy.", "known_errors": ["Against 15 barriers of small molecules on Ru, Rh, Ir and NiAl, derived from measurements (three are those of functionals that match molecular beams, one of them RPBE), the mean absolute error was 0.41 eV (46% of the mean size) in rev-vdW-DF2, 0.50 (55%) in r²SCAN+rVV10, 0.35 (39%) in optB88-vdW and 0.16 (18%) in RPBE. On average rev-vdW-DF2 put the 7 from the gas 0.56 eV (77%) too low, the 5 splittings on the surface 0.29 eV (31%) too low and the 3 recombinations 0.28 eV (22%) too high. In rev-vdW-DF2, 29 differences between them of over 0.2 eV (0.87 on average) were 58% off, and 86% had the right sign. So rev-vdW-DF2 missed our pass mark (0.2 eV and 25%, with differences under 50% off and 85% right in sign). RPBE met it. Trends between faces are barely tested. No measured case had a halogen, a precursor or a large ligand, or was on Mo or a silicide.", "A random 162 steps were searched again on PET-MAD alone, about three times as hard and from another seed. In rev-vdW-DF2 its top was over 0.1 eV lower (about 14% of a typical barrier) in 24, and that much higher in 11. Only 10 of the lower ones were converged saddles that lead to the products, and those were at most 0.5 eV lower.", "As a test of the program alone, VASP made r²SCAN+rVV10 single points on the same structures for 1099 steps of smaller fragments without spin. Its barriers differed from our DFT code's by a mean 0.004 eV (0.6% of their mean size), and by at most 0.03."], "outcome": "The top is a saddle that was converged on DFT's forces, with a negative curvature along its mode. DFT relaxations from its two sides gave the structures before and after it. Those could stop at 0.05 eV/Å, so either may be a shelf and no true minimum.", "top_above_the_reactants_eV": {"rev-vdW-DF2": 0.83, "r²SCAN+rVV10": 0.88, "optB88-vdW": 0.85, "RPBE": 0.84, "range": "0.05 eV, 6% of their mean size (0.05 eV without RPBE)"}, "reaction_energy_eV": {"rev-vdW-DF2": -0.53, "r²SCAN+rVV10": -0.65, "optB88-vdW": -0.46, "RPBE": -0.59, "range": "0.19 eV, 34% of their mean size (0.19 eV without RPBE)", "signs": "agree"}, "rates": {"about": "By transition-state theory, at kT/h over the highest in free energy of the top and the two sides, with no tunnelling, diffusion or count of equivalent paths. Where two fragments meet, a constant is per site, and is to be multiplied by both coverages. The adsorbate's atoms vibrate harmonically on a rigid slab, with imaginary modes and those under 50 cm⁻¹ raised to that, which understates the entropy of what is loosely bound.", "°C": [200, 300, 400], "forward": {"rev-vdW-DF2_zero_point_change_to_the_top_eV": -0.08, "rev-vdW-DF2_prefactor_over_the_top_at_300_°C_per_s": "9.6e+12", "log10_rate_constant_per_s": {"rev-vdW-DF2": [4.9, 6.4, 7.4], "r²SCAN+rVV10": [4.5, 6.0, 7.1], "optB88-vdW": [4.7, 6.2, 7.3], "RPBE": [4.8, 6.3, 7.3], "range": [0.4, 0.4, 0.3], "range_without_RPBE": [0.4, 0.4, 0.3]}}, "backward": {"rev-vdW-DF2_zero_point_change_to_the_top_eV": -0.06, "rev-vdW-DF2_prefactor_over_the_top_at_300_°C_per_s": "6.8e+12", "log10_rate_constant_per_s": {"rev-vdW-DF2": [-1.1, 1.4, 3.1], "r²SCAN+rVV10": [-2.9, -0.1, 1.8], "optB88-vdW": [-0.6, 1.8, 3.5], "RPBE": [-1.9, 0.7, 2.5], "range": [2.3, 1.9, 1.7], "range_without_RPBE": [2.3, 1.9, 1.7]}}}, "in_rev-vdW-DF2": {"apart": {"CH3CH2C(C)(O)CHCHC*": "C to 4 Rh; C to 3 Rh; O to 2 Rh", "C*": "C to 5 Rh", "CH3CH2C(O)CHCHC*": "C to 3 Rh; C to 1 Rh (×3); O to 2 Rh"}, "along_the_path": {"before": {"eV_against_the_top_on_the_structures_mesh": -0.56, "parting_C6–C7_Å": 1.54, "bonded": "C to 4 Rh; C to 1 Rh (×2); C to 3 Rh; O to 2 Rh"}, "top": {"eV_against_the_top_on_the_structures_mesh": 0.0, "parting_C6–C7_Å": 2.08, "bonded": "C to 4 Rh; C to 1 Rh (×2); C to 3 Rh; O to 2 Rh"}, "after": {"eV_against_the_top_on_the_structures_mesh": -0.29, "parting_C6–C7_Å": 2.75, "bonded": "C to 4 Rh; C to 1 Rh (×2); C to 3 Rh; O to 1 Rh"}}, "at_the_top": {"bonds_to_the_slab_Å": {"C1–Rh(s)": [2.07, 2.12, 2.13, 2.21], "C2–Rh(s)": [2.19], "C4–Rh(s)": [2.27], "C7–Rh(s)": [1.91, 1.92, 1.97], "O8–Rh(s)": [2.17, 2.2]}, "own_bonds_Å": {"C1–C2": 1.47, "C2–C4": 1.48, "C4–C6": 1.49, "C6–O8": 1.32, "C6–C9": 1.52, "C9–C12": 1.52}, "bader_charge_e": -1.08, "bader_charges_e": {"C1": -0.38, "C2": -0.07, "C4": -0.08, "C6": 0.7, "C7": -0.4, "O8": -1.07, "C9": 0.07, "C12": 0.02}, "work_function_eV": {"clean": 5.15, "with_it": 4.52}, "d_band_centre_of_the_bonded_atoms_when_clean_eV": -1.78, "largest_move_of_a_slab_atom_Å": 0.26, "wavenumbers_cm-1": "403i 83 102 153 162 218 252 272 294 333 365 388 416 451 481 525 537 556 686 724 763 803 872 926 980 1030 1042 1078 1110 1204 1241 1256 1311 1335 1358 1404 1437 1441 2888 2935 2946 2976 3000 3006 3017", "structure_Å": "C1 0.00 0.00 0.16; C2 0.97 0.73 0.99; H3 0.56 1.47 1.70; C4 2.30 0.19 1.34; H5 2.83 0.83 2.05; C6 2.60 -1.25 1.61; C7 4.05 -1.39 0.13; O8 1.70 -2.18 1.36; C9 3.51 -1.52 2.80; H10 2.90 -1.28 3.69; H11 4.34 -0.81 2.77; C12 4.02 -2.95 2.90; H13 3.19 -3.67 2.98; H14 4.65 -3.06 3.79; H15 4.63 -3.22 2.02; Rh(s) 1.24 -0.45 -1.51; Rh(s) -0.81 1.24 -1.36; Rh(s) -2.16 -0.46 0.05; Rh(s) -0.05 -2.07 0.09; Rh(s) 1.59 2.09 -0.61; Rh(s) 3.63 0.43 -0.48; Rh(s) 3.33 -2.22 -1.43; Rh(s) 5.84 -1.34 -0.58; Rh(s) 1.95 -3.94 0.06"}}, "run_times": ["a search for a fragment's poses with the learned potential PET-MAD (87 atoms): 803 s on 16 vCPUs (AMD EPYC).", "a search for a step's saddles with the learned potential PET-MAD (87 atoms): 348 s on 16 vCPUs (Intel Xeon).", "rev-vdW-DF2 search for a saddle and its ends in our DFT code, with the learned potential PET-MAD choosing the steps (87 atoms): 921 s on 16 vCPUs (AMD EPYC).", "rev-vdW-DF2 relaxation of a slab in our DFT code (72 atoms): 34 s on 16 vCPUs (AMD EPYC).", "rev-vdW-DF2 single point on a slab in our DFT code, with a search for lower electronic states, 3 runs (72 to 87 atoms): 21 to 451 s each on 16 vCPUs (AMD EPYC).", "r²SCAN+rVV10 single point on a slab in our DFT code, with a search for lower electronic states, 2 runs (72 to 87 atoms): 139 to 505 s each on 16 vCPUs (AMD EPYC, Intel Xeon).", "optB88-vdW single point on a slab in our DFT code, with a search for lower electronic states, 2 runs (72 to 87 atoms): 38 to 65 s each on 16 vCPUs (AMD EPYC).", "RPBE single point on a slab in our DFT code, with a search for lower electronic states, 2 runs (72 to 87 atoms): 29 to 141 s each on 16 vCPUs (AMD EPYC, Intel Xeon).", "searches for saddles and their ends with a learned potential, and not DFT (87 atoms): 11 s on one shared H100.", "rev-vdW-DF2 force constants of an adsorbate by finite differences in our DFT code, 3 runs (87 atoms): 643 to 1,819 s each on 16 vCPUs (AMD EPYC, Intel Xeon)."]}